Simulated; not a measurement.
{"formula": "BaMnO3", "space_group": "R-3m", "property": "altermagnetism and spin splitting", "method": {"name": "r²SCAN+U (U = 1.7 eV on Mn)", "program": "dft", "known_error": "Its classing of a given order agreed with a second analysis for all 137 antiferromagnets in our tests, so it is as sure as the calculated order and structure."}, "notes": ["In the calculated order, spins are opposed in all of the Mn1–Mn2 pairs at 2.49 Å. An element's sites are numbered as they come in the structure. The real crystal's pattern can be another.", "The remaining notes are on the crystal's structure and ground state.", "In our tests on oxides, the gap in r²SCAN with a U missed measured ones by 0.5 eV on average, and was about as often too wide as too narrow.", "r²SCAN+U can choose the wrong magnetic order, or give one to a crystal that really has none."], "structure": {"cell": {"a": 5.673, "c": 20.963}, "sites": [["Ba", "3a", 0, 0, 0], ["Ba", "6c", 0, 0, 0.2193], ["Mn", "3b", 0, 0, 0.5], ["Mn", "6c", 0, 0, 0.3813], ["O", "9e", 0.5, 0, 0], ["O", "18h", 0.1469, 0.8531, 0.5585]], "relaxed_in": "r²SCAN+U (U = 1.7 eV on Mn)", "starting_structure": "a calculated one from the Materials Project"}, "values": {"is_altermagnet": false, "largest_spin_moment_within_a_sphere_μB": 2.57}, "measured": ["Measured on BaMnO3 (hexagonal, P63/mmc): ordered moment 3 μB (for Mn, 1.8 K)."], "ground_state": {"method": "r²SCAN+U", "program": "dft", "energy_above_hull_meV_per_atom": 0, "magnetic_order": "antiferromagnetic"}, "notes_on_the_results": {"notes": ["It isn't an altermagnet, since a translation takes one spin's atoms to the other's, which makes the two spins' bands the same at every k-point. None of the orders that were searched is one."]}}